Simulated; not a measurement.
{"formula": "La2InGa2", "space_group": "C2/m", "property": "Bader charges", "method": {"name": "r²SCAN, with Bader's analysis of the density", "program": "our DFT code", "known_error": "In our tests on over 100 crystals, our DFT code's and VASP's mean charges of an element differed by 0.01 e in the median, and by about 0.3 e at most, in perchlorates, where our DFT code's match a calculation with all the electrons."}, "notes": ["Sites are numbered by element in the order of the structure's list, and are given only where an element's atoms differ by 0.05 e or more.", "A Bader charge is not an oxidation state: in a salt it's usually smaller, and in an alloy it also counts how the atoms share the space.", "Our own script averages the atoms' charges, and gives any maximum of the density on a bond between two like atoms of a non-metal or metalloid to those atoms.", "Electrons between the atoms, as in an electride, count as an atom's unless the density has a maximum there.", "The remaining notes are on the crystal's structure and ground state.", "r²SCAN can give a metal moments that are too large, or that the real one lacks, and can choose the wrong order."], "caution": "The crystal's structure or ground state is in some doubt; see the notes after the results.", "values": {"mean_charges_e": {"La": 1.23, "In": -0.48, "Ga": -0.99}, "charges_of_unlike_sites_e": {"La1": 1.28, "La2": 1.18, "Ga1": -0.72, "Ga2": -1.25}, "mean_basin_volumes_Å3": {"La": 26.4, "In": 27.0, "Ga": 26.4}}, "structure": {"cell": {"a": 11.641, "b": 4.639, "c": 11.151, "beta": 118.26}, "sites": [["La", "4i", 0.0049, 0, 0.1809], ["La", "4i", 0.183, 0, 0.596], ["In", "4i", 0.2822, 0, 0.1479], ["Ga", "4i", 0.369, 0, 0.9399], ["Ga", "4i", 0.4804, 0, 0.6088]], "relaxed_in": "r²SCAN", "starting_structure": "a calculated one from the Alexandria database"}, "ground_state": {"method": "r²SCAN", "program": "our DFT code", "energy_above_hull_meV_per_atom": 61, "magnetic_order": "antiferromagnetic", "kind_of_order_is_decided_in_this_method": false}, "notes_on_the_results": {"notes": ["The remaining notes are on the crystal's structure and ground state.", "Another structure of this formula, one from Alexandria in space group Cmmm, lies 37 meV per atom below the crystal.", "The magnetic order is undecided, since the lowest states are too close to rank with confidence."]}, "run_times": {"this_property": ["Our DFT code, r²SCAN single point with Bader charges (20 atoms, 256 k-points, spin-polarised): 2.8 min on 16 vCPUs (Intel Xeon)."]}}